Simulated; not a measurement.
{"formula": "Rb3BAs2", "space_group": "C2/c", "property": "Seebeck coefficient against doping and temperature", "of": {"carriers": "electrons"}, "method": {"name": "Boltzmann equation at a constant relaxation time, on HSE06's bands with spin–orbit coupling, as our own script fitted them to its levels and r²SCAN's", "program": "The DFT code and BoltzTraP2 26.3.1", "known_error": "In our only tests with gaps over 1 eV in r²SCAN, on three oxides and TiCoSb, whose gaps reach 2.2 eV, it fell short of all 14 measured coefficients, typically by a third. Our checks add no k-points between the lines that a note describes, so a value can occasionally be off by several times what they show, above all where many bands cross near an edge, as in a supercell."}, "notes": ["Each mass is that of one parabolic band with as many electrons and the same conductivity or Seebeck coefficient.", "The values without an axis are for grains of all orientations side by side. In so low a symmetry the axes are the conductivity's principal ones, which are found anew at each doping and temperature.", "While one sign of carrier conducts, the coefficient depends on how the relaxation time changes with energy, and not on its length. The second set of values has scattering in proportion to the density of states, which in doped crystals missed measurements by more, nearly always falling short, and sometimes had the wrong sign.", "Doping only moves the Fermi level in the static crystal's bands, which is crude at 10²¹ per cm³. Phonon drag and polarons are left out, and whether the crystal can be so doped or so heated isn't calculated.", "The remaining notes are on the crystal's structure and ground state.", "The gap in r²SCAN+rVV10 is typically 20 to 30% too narrow, by our tests."], "structure": {"cell": {"a": 9.693, "b": 9.356, "c": 9.621, "beta": 111.25}, "sites": [["Rb", "4e", 0, 0.1502, 0.25], ["Rb", "8f", 0.2058, 0.447, 0.9833], ["B", "4e", 0, 0.7833, 0.25], ["As", "8f", 0.126, 0.2201, 0.6421]], "relaxed_in": "r²SCAN+rVV10", "starting_structure": "a calculated one from the Materials Project"}, "values": {"net_doping_per_cm3": [1e+18, 1e+19, 1e+20, 1e+21], "seebeck_coefficient_microvolt_per_K": {"300 K": [-400, -211, -94, -40], "600 K": [-531, -338, -183, -73], "900 K": [-620, -424, -244, -97]}, "seebeck_coefficient_with_scattering_by_density_of_states_microvolt_per_K": {"300 K": [-348, -160, -18, -12], "600 K": [-436, -241, -72, -22], "900 K": [-502, -306, -126, -32]}, "seebeck_coefficient_by_axis_microvolt_per_K": {"best conducting": {"300 K": [-399, -210, -102, -45], "600 K": [-546, -356, -210, -83], "900 K": [-649, -453, -270, -108]}, "second": {"300 K": [-405, -217, -99, -39], "600 K": [-534, -338, -173, -67], "900 K": [-608, -412, -232, -88]}, "third": {"300 K": [-396, -206, -78, -26], "600 K": [-507, -313, -152, -52], "900 K": [-584, -388, -209, -76]}}, "conductivity_over_relaxation_time_1e18_per_ohm_m_s": {"300 K": [0.057, 0.57, 5.2, 41], "600 K": [0.053, 0.52, 4.9, 38], "900 K": [0.047, 0.47, 4.5, 35]}, "conductivity_over_relaxation_time_by_axis_1e18_per_ohm_m_s": {"best conducting": {"300 K": [0.064, 0.63, 5.8, 64], "600 K": [0.059, 0.59, 6.0, 61], "900 K": [0.059, 0.59, 6.0, 56]}, "second": {"300 K": [0.055, 0.55, 5.4, 37], "600 K": [0.055, 0.55, 5.0, 35], "900 K": [0.047, 0.47, 4.4, 31]}, "third": {"300 K": [0.053, 0.52, 4.3, 20], "600 K": [0.044, 0.43, 3.7, 19], "900 K": [0.034, 0.33, 3.0, 17]}}, "fermi_level_above_the_conduction_band_bottom_eV": {"300 K": [-0.05, 0.01, 0.14, 0.36], "600 K": [-0.17, -0.05, 0.11, 0.35], "900 K": [-0.33, -0.15, 0.05, 0.33]}, "conductivity_mass_in_electron_masses": {"300 K": [0.49, 0.5, 0.55, 0.69], "600 K": [0.54, 0.54, 0.57, 0.74], "900 K": [0.6, 0.6, 0.63, 0.81]}, "seebeck_mass_in_electron_masses": {"300 K": [0.48, 0.49, 0.72, 1.3], "600 K": [0.67, 0.69, 0.89, 1.3], "900 K": [0.89, 0.9, 1.0, 1.2]}, "highest_power_factor_over_relaxation_time_1e10_W_per_m_K2_s": {"300 K": 8.4, "600 K": 25, "900 K": 39}, "doping_at_that_power_factor_per_cm3": {"300 K": 4e+20, "600 K": 5e+20, "900 K": 5e+20}, "seebeck_coefficient_at_that_power_factor_microvolt_per_K": {"300 K": -66, "600 K": -111, "900 K": -143}, "with_a_coefficient_of_at_least_100_microvolt_per_K": {"highest_power_factor_over_relaxation_time_1e10_W_per_m_K2_s": {"300 K": 3.8}, "doping_at_that_power_factor_per_cm3": {"300 K": 7e+19}, "seebeck_coefficient_at_that_power_factor_microvolt_per_K": {"300 K": -101}}, "gap_of_these_bands_eV": 2.05}, "ground_state": {"method": "r²SCAN+rVV10", "program": "dft", "energy_above_hull_meV_per_atom": 0, "magnetic_order": "none"}, "notes_on_the_results": {"notes": ["The bands are r²SCAN's, corrected by a fit to HSE06's own levels at 36 k-points. Near the edges the fit misses a point that is left out of it by about 3 meV, on average.", "The bands have a gap of 2.05 eV, against a gap of 1.84 eV in r²SCAN with spin–orbit coupling.", "Within 0.3 eV of their bottom, the conduction bands have minima at Γ (one valley) and at a point near k = (0.62, 0.02, −0.4) (2 valleys, 0.17 eV higher). Here k is in the reciprocal axes of the conventional cell. Valleys with a barrier of under 15 meV between them count as one. Where two bands cross, the interpolation can make the crossing look like a valley.", "The sums count the calculated bands' states within 1.2 eV of the band edges, with BoltzTraP2's limit on the Fermi function's argument (fd._FD_XMAX) set to 60. For the second set, our script finds the mean squared velocity at each energy in bins of 0.005 meV, on up to eight randomly shifted k-meshes.", "BoltzTraP2 interpolated the bands from 682 k-points that symmetry leaves distinct, and misses further points near the edges by about 1 meV. The crystal's lattice planes lie up to 9.0 Å apart, so each k-point near a band edge was put on a line of 12 across the zone, at right angles to those planes. As a check, the sums were repeated with lines of half as many, and with a Fourier series that is smoother from one line to the next, each time with other random shifts. That changes the given tables of Seebeck coefficients and conductivities by 3% or less, with a coefficient's size taken as at least 86 μV/K and at most 500.", "The highest power factor is sought among the dopings of 10¹⁷ to 10²¹ per cm³ that give the coefficient the carriers' own sign, and leave the Fermi level within 0.5 eV of the gap. At 300 K its coefficient is under 100 μV/K in size, so the carriers' own conduction of heat would leave a poor thermoelectric."]}, "run_times": {"this_property": ["r²SCAN single point, 2 runs (12 atoms): 12 s (30 k-points) and 21 s (96 k-points) on 4 vCPUs (AMD EPYC).", "r²SCAN single point with band energies (12 atoms, 30 k-points, bands at 72 k-points): 11 s on 16 vCPUs (AMD EPYC).", "r²SCAN single point with band energies, 2 runs (12 atoms, 30 k-points): 12 s (bands at 15 k-points) and 16 s (bands at 20 k-points) on 4 vCPUs (AMD EPYC).", "r²SCAN+SOC single point with band energies, 7 runs (12 atoms, 30 k-points): from 13 s (bands at 6 k-points) to 57 s (bands at 84 k-points) on 16 vCPUs (AMD EPYC), summing to 3.9 min.", "Gaussian-process model of a hybrid's correction to the bands, 3 runs: 2 s each on 4 vCPUs (Intel Xeon), summing to 6 s.", "HSE06+SOC single point with band energies, 2 runs (12 atoms, 12 k-points, light settings): 2.2 min (bands at 12 k-points) and 2.5 min (bands at 18 k-points) on 16 vCPUs (AMD EPYC).", "r²SCAN+SOC single point with band energies, 4 runs (12 atoms, 30 k-points): from 52 s (bands at 119 k-points) to 3.1 min (bands at 118 k-points) on 16 vCPUs (Intel Xeon), summing to 6.5 min.", "BoltzTraP2, band interpolation and Boltzmann transport, 3 runs (12 atoms, 8 bands): from 12 s (481 irreducible k-points) to 13 s (682 irreducible k-points) on 4 vCPUs (AMD EPYC), summing to 37 s.", "BoltzTraP2, band interpolation and search for valleys (12 atoms, 8 bands, 215 irreducible k-points): 4 s on 4 vCPUs (AMD EPYC).", "Together these used 4.2 vCPU-hours."]}}